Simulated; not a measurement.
{"formula": "MgWO4", "space_group": "P2/c", "property": "Raman spectrum", "method": {"name": "harmonic modes at Γ, from force constants, Born charges and Raman tensors by perturbation theory in r²SCAN, with Placzek's formula for a powder's areas at 532 nm and 300 K, off resonance", "program": "The DFT code, with our own scripts for the modes, their symmetries and their areas", "known_error": "In our tests on 40 insulators, half of 110 measured Raman lines were met within 1.4%, and nine in ten within 7%; the line of largest area was the one that is measured strongest in 8 of 10 crystals (whose spectra we took from memory), and no efficiency was set against a measured one."}, "notes": ["Strongest means of largest area. Widths aren't calculated, and a narrow line may stand taller.", "The values leave out spin–orbit coupling.", "The remaining notes are on the crystal's structure and ground state.", "In a wide-gap oxide of Ti, V, Nb, Ta, Mo or W, the gap in r²SCAN is typically 0 to 15% below the measured edge of absorption, by our tests."], "caution": "The crystal's structure or ground state is in some doubt; see the notes after the results.", "values": {"lines_allowed_by_symmetry": 18, "strongest_line_cm-1": 921, "strongest_line_percent_of_area": 35, "strongest_line_efficiency_1e-9_per_cm_per_sr": 410, "total_efficiency_1e-9_per_cm_per_sr": 1200, "lines": [{"frequency_cm-1": 98, "symmetry": "Bg", "area_percent_of_strongest": 29, "kinetic_energy_and_motion": "W 90%"}, {"frequency_cm-1": 284, "symmetry": "Ag", "area_percent_of_strongest": 11, "kinetic_energy_and_motion": "Mg 58%, O 31%"}, {"frequency_cm-1": 360, "symmetry": "Ag", "area_percent_of_strongest": 25, "kinetic_energy_and_motion": "O 95%"}, {"frequency_cm-1": 425, "symmetry": "Ag", "area_percent_of_strongest": 20, "kinetic_energy_and_motion": "O 96%"}, {"frequency_cm-1": 514, "symmetry": "Bg", "area_percent_of_strongest": 10, "kinetic_energy_and_motion": "O 97%; stretches W–O"}, {"frequency_cm-1": 552, "symmetry": "Ag", "area_percent_of_strongest": 37, "kinetic_energy_and_motion": "O 99%; stretches W–O"}, {"frequency_cm-1": 717, "symmetry": "Ag", "area_percent_of_strongest": 20, "kinetic_energy_and_motion": "O 97%; stretches W–O"}, {"frequency_cm-1": 921, "symmetry": "Ag", "area_percent_of_strongest": 100, "kinetic_energy_and_motion": "O 96%; stretches W–O"}], "other_lines_cm-1": [153, 186, 220, 269, 300, 318, 365, 396, 678, 813], "optical_modes_by_where_symmetry_allows_them": {"Raman": "8Ag + 10Bg", "infrared": "7Au + 8Bu"}, "mean_electronic_permittivity": 4.1}, "structure": {"cell": {"a": 4.685, "b": 5.687, "c": 4.923, "beta": 90.5}, "sites": [["Mg", "2e", 0, 0.1712, 0.25], ["W", "2f", 0.5, 0.6827, 0.25], ["O", "4g", 0.243, 0.1229, 0.5995], ["O", "4g", 0.284, 0.3925, 0.0634]], "relaxed_in": "r²SCAN", "starting_structure": "a measured one from the Crystallography Open Database"}, "measured": ["The measured highest Raman-active phonon that isn't an LO mode is 917 cm⁻¹, by Raman scattering, on a single crystal (Krutyak et al., 2020).", "A measured frequency includes anharmonicity, which a harmonic one leaves out, and a mode that the measurement doesn't see can lie higher."], "ground_state": {"method": "r²SCAN", "program": "dft", "energy_above_hull_meV_per_atom": 0, "magnetic_order": "none"}, "notes_on_the_results": {"notes": ["Of the 18 lines, 8 are described in full. What is described has about 88% of the area, and takes in the 8 strongest.", "This crystal's measured lines, matched by symmetry and order, are from Ruiz-Fuertes et al. (arXiv:1107.0160).", "A separate calculation of its harmonic spectrum, by frozen waves, found no imaginary mode at its own wavevectors.", "The remaining notes are on the crystal's structure and ground state.", "Only estimates put some other structures of this formula higher, so one may still be lower. They rest partly on a stored DFT result in the DFT code's r²SCAN, and partly on a structure that a learned potential relaxed, and DFT didn't."]}, "run_times": {"this_property": ["r²SCAN DFPT Γ-point phonons, permittivity and Born charges with their ground state (12 atoms, 72 k-points, 288-point k-mesh for the field's response in a reduced basis): 6.3 min on 16 vCPUs (Intel Xeon).", "r²SCAN DFPT Raman tensors and χ⁽²⁾ with their ground state (12 atoms, 48 k-points, 144-point k-mesh for the field's response in a reduced basis): 3.8 min on 16 vCPUs (AMD EPYC).", "Together these used 2.7 vCPU-hours."]}}